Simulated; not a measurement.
{"formula": "K5Na3Mo4O16", "space_group": "P1", "property": "point defect", "of": {"defect": "O vacancy", "site": ["O", "1a", 0.7585, 0.0526, 0.6735]}, "method": {"name": "r²SCAN supercell at one k-point, searched from several starting structures in PBEsol, corrected for its size, and set against HSE06's band edges", "program": "VASP 6.6.1, with our DFT code for the band edges and the permittivity, and pydefect 0.10.1 for the correction", "known_error": "Seven anion vacancies' levels were 0.6 eV from measured ones on average; formation energies were 0.5 eV off for Schottky and Frenkel pairs, nearly all in halides, and a like calculation of neutral oxygen vacancies was 0.8 eV off."}, "notes": ["The remaining notes are on the crystal's structure and ground state.", "In a wide-gap oxide of Ti, V, Nb, Ta, Mo or W, the gap in r²SCAN is typically 0 to 15% below the measured edge of absorption, by our tests."], "caution": "Some of these results are doubtful; see the notes after them.", "structure": {"cell": {"a": 5.924, "b": 5.942, "c": 15.027, "alpha": 90.99, "beta": 89.56, "gamma": 119.13}, "sites": [["K", "1a", 0, 0, 0], ["K", "1a", 0.092, 0.0808, 0.4989], ["K", "1a", 0.4081, 0.7124, 0.1714], ["K", "1a", 0.6388, 0.3052, 0.8316], ["K", "1a", 0.7844, 0.4251, 0.3357], ["Na", "1a", 0.3369, 0.6683, 0.6787], ["Na", "1a", 0.705, 0.3585, 0.082], ["Na", "1a", 0.725, 0.3771, 0.5894], ["Mo", "1a", 0.0089, 1.0139, 0.7227], ["Mo", "1a", 0.0715, 0.0484, 0.2226], ["Mo", "1a", 0.3383, 0.6676, 0.9411], ["Mo", "1a", 0.4262, 0.7346, 0.4535], ["O", "1a", 0.0015, 0.5327, 0.9578], ["O", "1a", 0.0516, 0.1085, 0.8353], ["O", "1a", 0.1559, 0.5929, 0.5263], ["O", "1a", 0.3021, 0.225, 0.6675], ["O", "1a", 0.3169, 0.6342, 0.3435], ["O", "1a", 0.4117, 0.202, 0.2104], ["O", "1a", 0.4311, 0.7103, 0.8283], ["O", "1a", 0.4519, 0.4808, 0.9964], ["O", "1a", 0.4876, 0.973, -0.0041], ["O", "1a", 0.5732, 0.0733, 0.4673], ["O", "1a", 0.6389, 0.6221, 0.4865], ["O", "1a", 0.7585, 0.0526, 0.6735], ["O", "1a", 0.9464, 0.6915, 0.7081], ["O", "1a", 0.9367, 0.7466, 0.1657], ["O", "1a", 0.9529, 0.2314, 0.1678], ["O", "1a", 0.9652, 0.994, 0.3335]], "relaxed_in": "r²SCAN", "starting_structure": "a calculated one from the Materials Project"}, "values": {"host_band_gap_eV": 5.88, "stable_charges": [2, 0, -1], "further_charges_may_be_stable": true, "transition_levels": [{"charges": "+2/0", "above_valence_band_eV": 3.78, "below_conduction_band_eV": 2.1}, {"charges": "0/-1", "above_valence_band_eV": 5.55, "below_conduction_band_eV": 0.33}], "formation_energy_with_fermi_level_at_valence_band_top_eV": {"+2": -6.08, "+1": -2.29, "0": 1.48, "-1": 7.03}, "formation_energy_with_fermi_level_in_mid_gap_eV": -0.2, "growth_for_these_energies": {"favours_the_defect": "most", "chemical_potentials_from_elements_at_0_K_eV": {"O": -3.58}, "in_equilibrium_with": ["the phases into which the crystal would decompose, in its place", "elemental Mo", "solid Na₂MoO₄ from the Materials Project", "solid Na₄MoO₅"]}, "opposite_growth": {"chemical_potentials_from_elements_at_0_K_eV": {"O": -1.1}, "in_equilibrium_with": ["the phases into which the crystal would decompose, in its place", "O₂ gas at 1000 K and 1 bar"], "adds_to_formation_energy_eV": 2.48}, "unpaired_electrons": {"+2": 0, "0": 0, "-1": 1}, "capture_of_a_carrier": {"charge_before": 0, "captures": "hole", "zero_phonon_line_eV": 3.77, "relaxation_energy_eV": 1.59, "mean_phonon_energy_meV": null, "huang_rhys_factor": null, "classical_barrier_to_nonradiative_capture_eV": null, "emission_peak_if_radiative_eV": 2.18, "emission_width_at_300_K_eV": 0.72}}, "ground_state": {"method": "r²SCAN", "program": "our DFT code", "energy_above_hull_meV_per_atom": 6, "magnetic_order": "none"}, "notes_on_the_results": {"notes": ["Charges from +2 to −2 were calculated, in a supercell of 84 atoms whose images lie 10.2 Å apart. There, at one mean-value k-point, away from Γ, VASP relaxed eleven defect structures with PBEsol, and then, with r²SCAN, the best at each charge that the defect held. A relaxation stops, often at its first step in the second functional, once it is predicted to gain under 4 meV more in the first or 8 meV in the second, and that gain is counted. One that runs out of steps may have up to 50 meV left. The size correction (after Kumagai and Oba) uses a static permittivity of 6.0 to 8.2 by axis. Of two sites it is on the one that is lowest at a charge of +2, by 0.54 eV in PBEsol. Its other charges were started only there, and on another site its levels may differ. Of the 16 sites that O has, only three were calculated.", "Aligned by the mean electrostatic potential, HSE06's valence-band top lies 0.72 eV below r²SCAN's, and its conduction-band bottom 0.40 eV above r²SCAN's, whose gap is 4.77 eV with the supercell's settings. Unless it is said below, a deep level stays put while those edges move, so its depth changes by that edge's shift.", "The level (+2/0) takes more than one electron at once, but there the charge +1 lies 0.01 eV higher, so near that a negative U isn't shown.", "At a charge of +2, one O atom nearby moves 2.6 Å, into the empty site (so that the vacancy is then on that atom's site), and then has 1 Mo at 1.76 Å. At a charge of 0, its nearest Mo (at first 1.78 Å away) moves about 0.2 Å outwards. At a charge of −1, with one unpaired electron and 54% of the atoms' spin on one Mo, its nearest Mo (at first 1.78 Å away) moves about 0.2 Å outwards.", "These energies put the crystal 6 meV per atom above its competing phases of other formulas, which is within the functional's error, so it is taken as level with them, which narrows the chemical potentials' range or fixes them.", "At a charge of 0 the defect can capture a hole from the valence-band top, which frees 3.77 eV. The atoms then rearrange, by 17.5 amu^½ Å in mass-weighted distance, and give 1.59 eV to phonons, so the emission peaks at 2.18 eV. Of that relaxation, 0.35 eV is the correction for the cell's size, mostly for the ions' polarisation beyond it. The motion and its forces are only those within the cell. An atom moves by 1.5 Å or more, so that distance is too long if a like site lies nearer. By the forces that set off that motion, the phonons' mean energy is 35 meV, and so the Huang–Rhys factor is 45. That makes the band 0.56 eV wide at half its height in the cold, and 0.72 eV at 300 K. The two states' parabolas cross 0.75 eV up, which is the classical barrier to capture without light. Any error in HSE06's gap passes into these energies. This capture is at the level (+1/0), 3.77 eV above the valence-band top and 2.11 eV below the conduction-band bottom. That isn't among the levels above, since the state at a charge of +1 misses being stable by 0.01 eV where it comes nearest. In that state, with one unpaired electron and 55% of the atoms' spin on one Mo, one O atom nearby moves 2.6 Å, into the empty site (so that the vacancy is then on that atom's site), and then has 1 Mo at 1.77 Å. One pair of parabolas doesn't describe so long a move, so the phonons' energy, the Huang–Rhys factor and the barrier can't be trusted. The hole is taken from its band's edge, though by this method it first traps itself in this crystal, by 0.97 eV, which would lower the zero-phonon line by as much. In our tests in GaN, this method's emission peaks were 0.15 to 0.9 eV too low.", "It didn't settle on every site, so a lower one may have been missed.", "O₂ is taken as no richer than at 1000 K and 1 bar, and all else is at 0 K. With the Fermi level less than 3.04 eV above the valence-band top its energy is below zero, so it would form until it had pushed the Fermi level back.", "The level (0/−1) lies inside r²SCAN's own conduction band, and would leave the gap if it moved with that edge to HSE06's. By this method, the last electron at a charge of −1 is bound hardly more deeply, if at all, than one that traps itself in the perfect crystal, which gains 1.06 eV with its self-interaction avoided. So it may belong or pass to the host, and that charge may not be stable. At a charge of +2 the vacancy has moved from the site that is named to a neighbouring one, which may be of another kind. Only the nearest neighbours are listed, so longer bonds may be left out. In such a compound of Mo, HSE06's gap may be too wide as well as too narrow, and the levels' depths err with it. The edges' error also passes into the formation energies of charged states, and of those with a shallow or localised carrier.", "The remaining notes are on the crystal's structure and ground state.", "The crystal's relaxation moved far from the starting structure."]}, "run_times": {"this_property": ["Our DFT code, r²SCAN single point (28 atoms, 24 k-points): 16 s on 16 vCPUs (Intel Xeon).", "Our DFT code, HSE06 single point with band energies (28 atoms, 12 k-points, bands at 3 k-points): 3.5 min on 16 vCPUs (Intel Xeon).", "Our DFT code, r²SCAN single point with band energies (28 atoms, 50 k-points, bands at 4 k-points): 12 s on 16 vCPUs (AMD EPYC).", "Our DFT code, r²SCAN DFPT Γ-point phonons, permittivity and Born charges with their ground state (28 atoms, 24 k-points, further k-points of its own for the field's response): 89 s on 16 vCPUs (AMD EPYC).", "pydefect, finite-size charge corrections, 14 runs: 2 to 3 s each on 4 vCPUs (Intel Xeon), summing to 29 s.", "Its runs, timed or not, include those on the perfect crystal, and any on an element, but not those behind its hull of competing phases."]}}